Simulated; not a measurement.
{"formula": "NH3", "space_group": "P2_13", "property": "band gap", "method": {"name": "HSE06, without phonons or spin–orbit coupling, but for the values that name the coupling", "program": "dft", "known_error": "In our tests on crystals of molecules or rare-gas atoms, HSE06's gap was 2 to 4.6 eV narrower than our G₀W₀'s and 3.8 narrower than one measured band gap, though 0.3 above one edge of absorption."}, "notes": ["The remaining notes are on the crystal's structure and ground state.", "One of its competing phases is an azide, and r²SCAN makes azides too stable beside N₂. So an azide can seem stable though the real one would release energy by giving off N₂."], "structure": {"cell": {"a": 4.889}, "sites": [["N", "4a", 0.0338, 0.0338, 0.0338], ["H", "12b", 0.0218, 0.3595, 0.3664]], "relaxed_in": "r²SCAN+rVV10", "starting_structure": "a calculated one from the Materials Project"}, "values": {"band_gap_eV": 6.25, "gap_type": "direct", "valence_top_at": "Γ", "conduction_bottom_at": "Γ", "least_direct_gap_eV": 6.25, "band_gap_with_spin_orbit_eV": 6.25}, "ground_state": {"method": "r²SCAN+rVV10", "program": "dft", "energy_above_hull_meV_per_atom": 0, "band_gap_eV": 5.06, "magnetic_order": "none"}, "notes_on_the_results": {"notes": ["Spin–orbit coupling doesn't change the gap in r²SCAN on this structure, and so is taken not to change HSE06's."]}, "run_times": {"this_property": ["HSE06 single point (16 atoms, 54 k-points): 5 s on 16 vCPUs (AMD EPYC).", "r²SCAN single point, 2 runs (16 atoms): 2 s (5×5×5 k-mesh) and 7 s (432 k-points) on 4 vCPUs.", "r²SCAN single point with band energies, 2 runs (16 atoms, 5×5×5 k-mesh): 5 s (bands at 35 k-points) and 8 s (bands at 2 k-points) on 4 vCPUs (Intel Xeon).", "r²SCAN+SOC single point with band energies (16 atoms, 5×5×5 k-mesh, with a search for the band edges): 12 s on 16 vCPUs (Intel Xeon).", "Together these used 6.0 vCPU-minutes.", "Of these, the runs added for a study of the band edges with spin–orbit coupling used 4.7 vCPU-minutes."]}}